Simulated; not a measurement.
{"material": "amorphous Be₀.₈Ti₀.₂O₁.₂ on InGaAs₂", "family": "amorphous insulators on silicon, germanium and other cubic channels", "design": {"channel": "InGaAs2", "host": "Be", "guest": "Ti", "share": 0.2, "nitrogen": 0}, "what": "one periodic stack of amorphous Be₀.₈Ti₀.₂O₁.₂ and InGaAs₂(001), with two interfaces", "formula": "Be68Ga24In24Ti17As40O114", "method": "A stack is periodic, with two abrupt interfaces on InGaAs₂(001), and has no native oxide, interlayer, hydrogen or fixed charge. Both of the channel's faces end in Ga and In. The insulator has just enough extra anions to take the electrons of the faces' cut bonds. The channel is an unstrained, ordered cell of eight atoms, and not a random alloy. The insulator was melted and quenched between the faces by the learned potential PET-MAD, with every mass set to 25 u, under restraints that keep the channel whole, its back bonds free of anions, the anions apart and the film unpolarised. Then r²SCAN relaxed it for up to about eight steps at one k-point, with the channel's inner planes held, and lined up the two sides by the potentials at their atoms. The insulator's edges are medians over 6 cells of the glass alone, which PET-MAD quenched and r²SCAN relaxed. They are from PBE0 with 1/ε∞ of exact exchange, in one snapshot of PET-MAD's zero-point and 300 K vibrations. The channel's edges are HSE06's at r²SCAN's lattice, with the valence edge raised as spin–orbit coupling raises r²SCAN's. The code is our DFT code, but for the channel's lattice and spin–orbit shift and the glass's ε∞, which are VASP's.", "check_against_measurements": {"summary": "This method failed its check, against internal photoemission from one group on 12 channels and photoemission from seven groups on silicon. Between channels, a change in the insulator's conduction edge over the channel's valence edge was 0.68 eV off (root mean square), where 0.5 was allowed and predicting no change gives 0.70. A change of insulator was 0.69 eV off for electrons, against 0.64, and 0.87 for holes, against 0.92. Without silica, both were about twice as far off as predicting no change. Against internal photoemission, the conduction edges of insulators other than silica lay 0.5 eV too low on silicon, on average, and 0.5 eV too high on germanium. Barriers for holes were 0.7 eV too high on average, and Al₂O₃'s and HfO₂'s on silicon 0.9 to 2.3 eV too high. Nine of the alloy channels weren't compared, SiGe among them. The channel's gap, which the barrier for electrons subtracts, is unchecked, as are the density, the permittivity and the bonds.", "properties": {}}, "caveats": ["The potential feels no long-range field, and it sets where the ions near the interface end up, and so the interface's dipole. Melting eight pairs again in r²SCAN moved their mean barriers by up to 0.7 eV, and the standard errors leave that out.", "A stack has a gap if r²SCAN gives it over 0.3 eV at its one k-point. The others are averaged in, and the mean is unsound if they are the majority.", "By our own rule, a cell is partly crystallised if its cations' strongest Bragg peak is over half a perfect crystal's. Glassy ones have 0.15 to 0.4 of it, and some lie between.", "The hybrid's gaps of these glasses can miss those of real films by about 2 eV either way. Silica's is 9.9 eV against a measured 8.9 (Afanas'ev and Stesmans, 2000)."], "this_stack": {"electron_barrier_ev": 2.165, "hole_barrier_ev": 3.44, "r2scan_gap_at_one_k_point_ev": 1.204}, "mean_of_all_stacks": {"electron_barrier_ev": 2.353, "hole_barrier_ev": 3.252, "percent_with_a_gap": 100.0}, "partly_crystallised": false, "strongest_bragg_peak_of_the_cations": 0.14, "mean_atom_of_the_channel_faces": {"bonds_to_insulator_anions": 2.188, "bonds_to_insulator_cations": 0.312, "bonds_along_the_face": 0.0, "share_with_under_four_bonds": 0.0}, "largest_force_left_ev_angstrom": 0.087, "quench_ps": 14.7, "structure_from_learned_potential": {"lattice_angstrom": [[11.782, 0.0, 0.0], [0.0, 11.782, 0.0], [0.0, 0.0, 31.088]], "sites_fractional": [["Ga", 0.9866, 0.9709, 0.4743], ["In", 0.2683, 0.2839, 0.4702], ["Ga", 0.0303, 0.5459, 0.4694], ["In", 0.2618, 0.7545, 0.4792], ["Ga", 0.4769, 0.0117, 0.4639], ["In", 0.7112, 0.208, 0.482], ["Ga", 0.5177, 0.5418, 0.4769], ["In", 0.7544, 0.7689, 0.4664], ["As", 0.1128, 0.3861, 0.4268], ["As", 0.3794, 0.1462, 0.4186], ["As", 0.1174, 0.8648, 0.4265], ["As", 0.388, 0.6341, 0.426], ["As", 0.609, 0.3708, 0.4346], ["As", 0.8826, 0.1253, 0.4327], ["As", 0.604, 0.8817, 0.4239], ["As", 0.8893, 0.6371, 0.423], ["Ga", 0.9957, 0.2492, 0.3809], ["In", 0.2455, 0.9985, 0.3798], ["Ga", 0.0044, 0.7533, 0.3765], ["In", 0.2543, 0.5036, 0.3789], ["Ga", 0.5084, 0.2599, 0.3775], ["In", 0.753, 0.005, 0.3801], ["Ga", 0.5005, 0.7511, 0.3769], ["In", 0.7484, 0.4954, 0.3833], ["As", 0.1151, 0.125, 0.3316], ["As", 0.385, 0.375, 0.3316], ["As", 0.1151, 0.625, 0.3316], ["As", 0.385, 0.875, 0.3316], ["As", 0.6151, 0.125, 0.3316], ["As", 0.885, 0.375, 0.3316], ["As", 0.6151, 0.625, 0.3316], ["As", 0.885, 0.875, 0.3316], ["Ga", 0.0, 0.0, 0.2842], ["In", 0.25, 0.25, 0.2842], ["Ga", 0.0, 0.5, 0.2842], ["In", 0.25, 0.75, 0.2842], ["Ga", 0.5, 0.0, 0.2842], ["In", 0.75, 0.25, 0.2842], ["Ga", 0.5, 0.5, 0.2842], ["In", 0.75, 0.75, 0.2842], ["As", 0.1151, 0.375, 0.2369], ["As", 0.385, 0.125, 0.2369], ["As", 0.1151, 0.875, 0.2369], ["As", 0.385, 0.625, 0.2369], ["As", 0.6151, 0.375, 0.2369], ["As", 0.885, 0.125, 0.2369], ["As", 0.6151, 0.875, 0.2369], ["As", 0.885, 0.625, 0.2369], ["Ga", 0.0, 0.25, 0.1895], ["In", 0.25, 0.0, 0.1895], ["Ga", 0.0, 0.75, 0.1895], ["In", 0.25, 0.5, 0.1895], ["Ga", 0.5, 0.25, 0.1895], ["In", 0.75, 0.0, 0.1895], ["Ga", 0.5, 0.75, 0.1895], ["In", 0.75, 0.5, 0.1895], ["As", 0.1151, 0.125, 0.1421], ["As", 0.385, 0.375, 0.1421], ["As", 0.1151, 0.625, 0.1421], ["As", 0.385, 0.875, 0.1421], ["As", 0.6151, 0.125, 0.1421], ["As", 0.885, 0.375, 0.1421], ["As", 0.6151, 0.625, 0.1421], ["As", 0.885, 0.875, 0.1421], ["Ga", 0.9985, 0.9986, 0.0932], ["In", 0.2557, 0.2464, 0.0947], ["Ga", 0.0015, 0.5027, 0.0954], ["In", 0.2469, 0.7543, 0.0941], ["Ga", 0.498, 0.006, 0.0939], ["In", 0.7496, 0.2514, 0.0945], ["Ga", 0.5046, 0.5009, 0.0939], ["In", 0.7542, 0.7488, 0.0937], ["As", 0.1322, 0.3891, 0.0513], ["As", 0.387, 0.1314, 0.0434], ["As", 0.1096, 0.8725, 0.0426], ["As", 0.3912, 0.6327, 0.0492], ["As", 0.6263, 0.3826, 0.0453], ["As", 0.8852, 0.1281, 0.0465], ["As", 0.6308, 0.8938, 0.0488], ["As", 0.8898, 0.6225, 0.0459], ["Ga", 0.0087, 0.2677, 0.0104], ["In", 0.2573, 0.989, 0.9988], ["Ga", 0.0117, 0.7254, 0.9943], ["In", 0.2524, 0.5196, 0.9995], ["Ga", 0.5021, 0.273, 0.9969], ["In", 0.7267, 0.0446, 0.9939], ["Ga", 0.5001, 0.7737, 0.0088], ["In", 0.7832, 0.4784, 0.9953], ["O", 0.614, 0.0556, 0.7634], ["O", 0.1429, 0.4415, 0.7304], ["Ti", 0.2224, 0.721, 0.7751], ["Be", 0.5811, 0.8638, 0.6979], ["Ti", 0.1233, 0.5699, 0.6899], ["Be", 0.1311, 0.6442, 0.5524], ["Be", 0.8091, 0.0927, 0.633], ["Be", 0.612, 0.9112, 0.7737], ["Be", 0.8376, 0.2996, 0.7956], ["O", 0.4268, 0.5342, 0.7144], ["Be", 0.0965, 0.9242, 0.6798], ["O", 0.6059, 0.1683, 0.9687], ["Ti", 0.8639, 0.5201, 0.8205], ["O", 0.4026, 0.8387, 0.886], ["Be", 0.7579, 0.1254, 0.8423], ["O", 0.953, 0.8326, 0.7714], ["Be", 0.8455, 0.7015, 0.9174], ["Ti", 0.285, 0.2079, 0.7605], ["O", 0.1028, 0.6881, 0.7347], ["O", 0.2274, 0.9242, 0.6836], ["O", 0.9033, 0.5835, 0.8936], ["Be", 0.1545, 0.0137, 0.9015], ["Be", 0.9597, 0.9825, 0.8382], ["Be", 0.8503, 0.6027, 0.6774], ["Be", 0.1315, 0.5903, 0.8349], ["O", 0.1568, 0.7675, 0.5732], ["O", 0.6946, 0.8738, 0.7301], ["O", 0.6769, 0.8411, 0.8083], ["Be", 0.8382, 0.0959, 0.9036], ["O", 0.121, 0.6334, 0.9724], ["Be", 0.023, 0.5119, 0.8925], ["O", 0.8707, 0.9855, 0.6461], ["Ti", 0.4683, 0.6724, 0.727], ["Be", 0.4218, 0.4822, 0.9385], ["O", 0.543, 0.75, 0.5818], ["O", 0.9868, 0.5573, 0.6749], ["Be", 0.7125, 0.6152, 0.5288], ["O", 0.7571, 0.7882, 0.8919], ["Be", 0.2768, 0.8211, 0.5731], ["O", 0.098, 0.1841, 0.9726], ["Ti", 0.3223, 0.9194, 0.7307], ["Be", 0.352, 0.1035, 0.9193], ["Ti", 0.2468, 0.029, 0.5238], ["O", 0.0991, 0.0217, 0.5109], ["O", 0.5274, 0.7552, 0.6774], ["O", 0.4101, 0.8921, 0.9843], ["Be", 0.2929, 0.5405, 0.8924], ["O", 0.8595, 0.6932, 0.7195], ["O", 0.8223, 0.6481, 0.6296], ["O", 0.243, 0.2719, 0.6011], ["O", 0.0127, 0.3827, 0.9016], ["Be", 0.7238, 0.5812, 0.6091], ["O", 0.1523, 0.5635, 0.8858], ["O", 0.5397, 0.5387, 0.9222], ["O", 0.4721, 0.0666, 0.9107], ["O", 0.6117, 0.5472, 0.6299], ["Be", 0.2691, 0.8701, 0.894], ["Be", 0.446, 0.7254, 0.8674], ["O", 0.0459, 0.8539, 0.6431], ["Be", 0.3647, 0.5812, 0.8129], ["O", 0.3343, 0.3883, 0.52], ["O", 0.554, 0.7528, 0.953], ["O", 0.3659, 0.424, 0.8938], ["Be", 0.107, 0.3206, 0.714], ["Be", 0.0274, 0.1266, 0.9318], ["Be", 0.0085, 0.9494, 0.7612], ["O", 0.2857, 0.9634, 0.5743], ["Be", 0.5981, 0.1048, 0.9223], ["Be", 0.9739, 0.7351, 0.7381], ["Be", 0.0401, 0.1831, 0.7887], ["Ti", 0.5485, 0.53, 0.8627], ["Be", 0.1193, 0.7675, 0.6195], ["Ti", 0.6169, 0.0683, 0.5617], ["O", 0.3135, 0.58, 0.9413], ["O", 0.1963, 0.6905, 0.6496], ["Be", 0.1823, 0.6586, 0.9271], ["Be", 0.445, 0.4034, 0.7043], ["O", 0.9275, 0.7819, 0.9484], ["O", 0.2287, 0.8929, 0.7757], ["O", 0.3166, 0.2183, 0.9414], ["O", 0.3254, 0.2385, 0.8613], ["Be", 0.3936, 0.9436, 0.6028], ["Ti", 0.4249, 0.3291, 0.8281], ["O", 0.6944, 0.9329, 0.5583], ["Be", 0.9305, 0.7823, 0.8172], ["O", 0.4882, 0.2292, 0.7924], ["O", 0.5732, 0.6907, 0.8581], ["O", 0.8675, 0.8926, 0.4978], ["O", 0.765, 0.5016, 0.6907], ["Be", 0.6807, 0.7703, 0.8508], ["Be", 0.9986, 0.3198, 0.8581], ["Ti", 0.5563, 0.3013, 0.6257], ["O", 0.0596, 0.3, 0.6673], ["O", 0.5002, 0.2133, 0.5721], ["O", 0.7784, 0.3859, 0.9203], ["O", 0.8655, 0.344, 0.8432], ["Ti", 0.7448, 0.7392, 0.7594], ["Be", 0.2687, 0.5883, 0.6173], ["O", 0.2773, 0.9919, 0.9292], ["O", 0.9415, 0.4644, 0.5071], ["O", 0.4016, 0.6209, 0.6156], ["O", 0.1462, 0.1491, 0.8959], ["O", 0.3832, 0.0819, 0.725], ["O", 0.9145, 0.1901, 0.9224], ["O", 0.4619, 0.4829, 0.8128], ["O", 0.0158, 0.978, 0.713], ["O", 0.6586, 0.601, 0.4847], ["Be", 0.4703, 0.7397, 0.6274], ["Be", 0.8609, 0.1939, 0.7305], ["O", 0.6194, 0.6613, 0.7513], ["O", 0.2282, 0.5523, 0.5695], ["Be", 0.6414, 0.8114, 0.5621], ["O", 0.366, 0.2956, 0.7121], ["O", 0.6925, 0.3367, 0.6088], ["Be", 0.9007, 0.0069, 0.6927], ["Be", 0.6973, 0.0145, 0.7209], ["O", 0.9146, 0.3636, 0.9807], ["Be", 0.9456, 0.9102, 0.9342], ["O", 0.2908, 0.3456, 0.7895], ["O", 0.8378, 0.6787, 0.8095], ["Be", 0.8177, 0.8638, 0.5446], ["Be", 0.786, 0.5207, 0.9051], ["O", 0.8945, 0.831, 0.5832], ["O", 0.9176, 0.2125, 0.7737], ["O", 0.2101, 0.4832, 0.6478], ["Be", 0.613, 0.642, 0.9385], ["Be", 0.9239, 0.2763, 0.659], ["Be", 0.936, 0.8961, 0.6215], ["O", 0.7132, 0.5056, 0.8579], ["Be", 0.9127, 0.3262, 0.9308], ["O", 0.6295, 0.9608, 0.9315], ["O", 0.7356, 0.1811, 0.547], ["Be", 0.5655, 0.0656, 0.6427], ["O", 0.0129, 0.5239, 0.8236], ["O", 0.0054, 0.3896, 0.5906], ["O", 0.8238, 0.4293, 0.7723], ["Ti", 0.7152, 0.3238, 0.872], ["O", 0.0432, 0.0278, 0.8], ["O", 0.2951, 0.1756, 0.5243], ["O", 0.5074, 0.0027, 0.6014], ["O", 0.6819, 0.1124, 0.6193], ["O", 0.3503, 0.7654, 0.5371], ["Ti", 0.1343, 0.3667, 0.6209], ["Be", 0.7622, 0.232, 0.5945], ["Be", 0.214, 0.4449, 0.7724], ["Be", 0.1882, 0.2038, 0.939], ["O", 0.8295, 0.9824, 0.9358], ["O", 0.3249, 0.764, 0.7133], ["O", 0.3619, 0.8293, 0.6253], ["O", 0.4457, 0.5691, 0.5298], ["O", 0.4435, 0.402, 0.6026], ["Be", 0.327, 0.5116, 0.54], ["O", 0.4213, 0.3993, 0.9785], ["Be", 0.2802, 0.7952, 0.6646], ["O", 0.7609, 0.5346, 0.563], ["Be", 0.489, 0.5251, 0.6143], ["Be", 0.3379, 0.3022, 0.904], ["O", 0.8717, 0.2044, 0.623], ["O", 0.5602, 0.3827, 0.6806], ["Be", 0.6057, 0.1734, 0.7873], ["Ti", 0.9176, 0.4928, 0.5613], ["O", 0.0821, 0.2538, 0.8293], ["O", 0.81, 0.0792, 0.7156], ["O", 0.3385, 0.9543, 0.4849], ["O", 0.3743, 0.6191, 0.8623], ["Be", 0.4118, 0.1872, 0.6924], ["Ti", 0.4772, 0.9097, 0.9309], ["Be", 0.8174, 0.4143, 0.721], ["Ti", 0.3671, 0.287, 0.5657], ["O", 0.5768, 0.0821, 0.5013], ["Be", 0.1809, 0.9939, 0.812], ["O", 0.8584, 0.0536, 0.8537], ["O", 0.2471, 0.1108, 0.8049], ["O", 0.2301, 0.5545, 0.7992], ["Be", 0.7388, 0.8983, 0.9169], ["O", 0.9771, 0.8562, 0.8544], ["Be", 0.5102, 0.0265, 0.7301], ["O", 0.4847, 0.8959, 0.7461], ["O", 0.7153, 0.2196, 0.8105], ["O", 0.1328, 0.6334, 0.4995], ["O", 0.586, 0.9978, 0.6866], ["O", 0.1375, 0.2173, 0.7439], ["Be", 0.4437, 0.6867, 0.556], ["Be", 0.1098, 0.8196, 0.8634], ["O", 0.1801, 0.7788, 0.9063], ["Be", 0.194, 0.1965, 0.8486], ["O", 0.8583, 0.2998, 0.7016], ["O", 0.4932, 0.1747, 0.6564], ["Be", 0.8993, 0.7046, 0.5949], ["O", 0.9919, 0.6248, 0.5717], ["O", 0.3813, 0.6898, 0.7822], ["O", 0.0441, 0.9916, 0.9289], ["O", 0.7421, 0.605, 0.9437], ["O", 0.7032, 0.1583, 0.889], ["Be", 0.6501, 0.4781, 0.6699], ["O", 0.7359, 0.7447, 0.5354], ["O", 0.1867, 0.9391, 0.8591], ["O", 0.1372, 0.7277, 0.8238], ["O", 0.5632, 0.3501, 0.8653]]}, "structure_after_r2scan": {"lattice_angstrom": [[11.782, 0.0, 0.0], [0.0, 11.782, 0.0], [0.0, 0.0, 31.088]], "sites_fractional": [["Ga", 0.978, 0.962, 0.4754], ["In", 0.2649, 0.2758, 0.4704], ["Ga", 0.0258, 0.5388, 0.4692], ["In", 0.2533, 0.7481, 0.4784], ["Ga", 0.4693, 0.0039, 0.4642], ["In", 0.7035, 0.1944, 0.4836], ["Ga", 0.5125, 0.5312, 0.4757], ["In", 0.7472, 0.7592, 0.4671], ["As", 0.11, 0.3796, 0.4272], ["As", 0.3763, 0.1411, 0.4186], ["As", 0.1104, 0.8604, 0.4266], ["As", 0.3848, 0.6309, 0.4257], ["As", 0.6055, 0.3615, 0.4353], ["As", 0.8789, 0.1214, 0.4342], ["As", 0.5997, 0.8759, 0.4246], ["As", 0.8856, 0.6324, 0.423], ["Ga", 0.9929, 0.2458, 0.381], ["In", 0.2409, 0.994, 0.3802], ["Ga", 0.0, 0.7494, 0.3763], ["In", 0.2509, 0.4996, 0.3794], ["Ga", 0.5052, 0.256, 0.3775], ["In", 0.7499, 0.0015, 0.381], ["Ga", 0.4975, 0.748, 0.3767], ["In", 0.7442, 0.4903, 0.3842], ["As", 0.1151, 0.125, 0.3316], ["As", 0.385, 0.375, 0.3316], ["As", 0.1151, 0.625, 0.3316], ["As", 0.385, 0.875, 0.3316], ["As", 0.6151, 0.125, 0.3316], ["As", 0.885, 0.375, 0.3316], ["As", 0.6151, 0.625, 0.3316], ["As", 0.885, 0.875, 0.3316], ["Ga", 0.0, 0.0, 0.2842], ["In", 0.25, 0.25, 0.2842], ["Ga", 0.0, 0.5, 0.2842], ["In", 0.25, 0.75, 0.2842], ["Ga", 0.5, 0.0, 0.2842], ["In", 0.75, 0.25, 0.2842], ["Ga", 0.5, 0.5, 0.2842], ["In", 0.75, 0.75, 0.2842], ["As", 0.1151, 0.375, 0.2369], ["As", 0.385, 0.125, 0.2369], ["As", 0.1151, 0.875, 0.2369], ["As", 0.385, 0.625, 0.2369], ["As", 0.6151, 0.375, 0.2369], ["As", 0.885, 0.125, 0.2369], ["As", 0.6151, 0.875, 0.2369], ["As", 0.885, 0.625, 0.2369], ["Ga", 0.0, 0.25, 0.1895], ["In", 0.25, 0.0, 0.1895], ["Ga", 0.0, 0.75, 0.1895], ["In", 0.25, 0.5, 0.1895], ["Ga", 0.5, 0.25, 0.1895], ["In", 0.75, 0.0, 0.1895], ["Ga", 0.5, 0.75, 0.1895], ["In", 0.75, 0.5, 0.1895], ["As", 0.1151, 0.125, 0.1421], ["As", 0.385, 0.375, 0.1421], ["As", 0.1151, 0.625, 0.1421], ["As", 0.385, 0.875, 0.1421], ["As", 0.6151, 0.125, 0.1421], ["As", 0.885, 0.375, 0.1421], ["As", 0.6151, 0.625, 0.1421], ["As", 0.885, 0.875, 0.1421], ["Ga", 0.9994, 0.9949, 0.0935], ["In", 0.2568, 0.2438, 0.095], ["Ga", 0.0014, 0.4998, 0.0958], ["In", 0.2468, 0.7526, 0.094], ["Ga", 0.4995, 0.0019, 0.0941], ["In", 0.7498, 0.2499, 0.0949], ["Ga", 0.5044, 0.4982, 0.0943], ["In", 0.7545, 0.7473, 0.0941], ["As", 0.1257, 0.3794, 0.0516], ["As", 0.3832, 0.1215, 0.0439], ["As", 0.1022, 0.8623, 0.042], ["As", 0.387, 0.6244, 0.0493], ["As", 0.6186, 0.3736, 0.0453], ["As", 0.8798, 0.1188, 0.0476], ["As", 0.6276, 0.8856, 0.0481], ["As", 0.8835, 0.613, 0.0467], ["Ga", 0.0022, 0.2554, 0.0116], ["In", 0.2534, 0.9769, 0.0005], ["Ga", 0.0041, 0.7102, 0.9944], ["In", 0.2469, 0.5069, 0.0012], ["Ga", 0.4938, 0.2582, 0.9974], ["In", 0.7216, 0.036, 0.9945], ["Ga", 0.4972, 0.763, 0.0091], ["In", 0.7781, 0.4651, 0.997], ["O", 0.6003, 0.0332, 0.765], ["O", 0.132, 0.4206, 0.7311], ["Ti", 0.2098, 0.6993, 0.7762], ["Be", 0.5705, 0.8429, 0.6984], ["Ti", 0.1113, 0.5488, 0.6904], ["Be", 0.1276, 0.6324, 0.5526], ["Be", 0.7982, 0.0736, 0.6339], ["Be", 0.5994, 0.8893, 0.7749], ["Be", 0.8261, 0.28, 0.7969], ["O", 0.4107, 0.5129, 0.7168], ["Be", 0.0843, 0.9028, 0.6811], ["O", 0.5969, 0.1523, 0.9685], ["Ti", 0.855, 0.4998, 0.8218], ["O", 0.3906, 0.8189, 0.8867], ["Be", 0.7469, 0.1056, 0.8434], ["O", 0.9414, 0.8107, 0.7731], ["Be", 0.8324, 0.6819, 0.9186], ["Ti", 0.2738, 0.1868, 0.7617], ["O", 0.0904, 0.6674, 0.7357], ["O", 0.2154, 0.9027, 0.6846], ["O", 0.8929, 0.5593, 0.893], ["Be", 0.1429, 0.9935, 0.9032], ["Be", 0.9485, 0.9611, 0.8401], ["Be", 0.8382, 0.5828, 0.6785], ["Be", 0.1203, 0.5691, 0.8357], ["O", 0.1484, 0.7547, 0.5741], ["O", 0.682, 0.8518, 0.7309], ["O", 0.6647, 0.8185, 0.809], ["Be", 0.8264, 0.0758, 0.9048], ["O", 0.1107, 0.6143, 0.9731], ["Be", 0.0136, 0.4899, 0.895], ["O", 0.8587, 0.9661, 0.6477], ["Ti", 0.4547, 0.6515, 0.728], ["Be", 0.4109, 0.465, 0.9394], ["O", 0.5317, 0.7332, 0.5823], ["O", 0.9747, 0.5351, 0.6759], ["Be", 0.7057, 0.6008, 0.5286], ["O", 0.7452, 0.7684, 0.8926], ["Be", 0.2681, 0.8077, 0.5739], ["O", 0.0874, 0.1673, 0.9735], ["Ti", 0.3101, 0.8979, 0.7318], ["Be", 0.3394, 0.085, 0.9198], ["Ti", 0.2395, 0.0175, 0.5248], ["O", 0.0923, 0.0093, 0.5118], ["O", 0.515, 0.7361, 0.6785], ["O", 0.4059, 0.881, 0.9849], ["Be", 0.2815, 0.5213, 0.8929], ["O", 0.8478, 0.6723, 0.7207], ["O", 0.8128, 0.6289, 0.6304], ["O", 0.2328, 0.2548, 0.6019], ["O", 0.0023, 0.3609, 0.9027], ["Be", 0.7154, 0.5612, 0.6093], ["O", 0.1405, 0.5414, 0.8864], ["O", 0.5285, 0.5209, 0.9233], ["O", 0.4598, 0.0508, 0.9106], ["O", 0.6036, 0.5291, 0.6303], ["Be", 0.258, 0.8494, 0.895], ["Be", 0.4341, 0.7053, 0.8684], ["O", 0.0337, 0.8334, 0.6444], ["Be", 0.3533, 0.5611, 0.8137], ["O", 0.3288, 0.3773, 0.5214], ["O", 0.5461, 0.7353, 0.9532], ["O", 0.3563, 0.4057, 0.8945], ["Be", 0.096, 0.2994, 0.7152], ["Be", 0.0155, 0.1069, 0.9341], ["Be", 0.9962, 0.9275, 0.7628], ["O", 0.2778, 0.9498, 0.5753], ["Be", 0.587, 0.0858, 0.9226], ["Be", 0.9618, 0.7137, 0.7397], ["Be", 0.0249, 0.158, 0.7913], ["Ti", 0.5356, 0.5087, 0.8639], ["Be", 0.1081, 0.7491, 0.6199], ["Ti", 0.6068, 0.0523, 0.5632], ["O", 0.302, 0.5628, 0.9414], ["O", 0.1834, 0.6711, 0.6503], ["Be", 0.1727, 0.6389, 0.9284], ["Be", 0.4318, 0.3833, 0.7054], ["O", 0.9164, 0.7618, 0.9484], ["O", 0.2155, 0.8715, 0.7767], ["O", 0.3054, 0.2001, 0.942], ["O", 0.3127, 0.2206, 0.8623], ["Be", 0.3835, 0.9266, 0.6042], ["Ti", 0.413, 0.3087, 0.829], ["O", 0.6844, 0.9171, 0.5594], ["Be", 0.9163, 0.7611, 0.8187], ["O", 0.475, 0.2073, 0.7935], ["O", 0.5609, 0.6699, 0.8588], ["O", 0.8589, 0.8825, 0.499], ["O", 0.7537, 0.4812, 0.6919], ["Be", 0.6678, 0.7493, 0.8519], ["Be", 0.9867, 0.2963, 0.8597], ["Ti", 0.5452, 0.2818, 0.6266], ["O", 0.0457, 0.2788, 0.6689], ["O", 0.4891, 0.1961, 0.5736], ["O", 0.7686, 0.3649, 0.921], ["O", 0.8551, 0.3213, 0.8444], ["Ti", 0.7314, 0.717, 0.7603], ["Be", 0.2595, 0.5703, 0.6188], ["O", 0.2665, 0.9726, 0.9301], ["O", 0.9358, 0.4566, 0.5065], ["O", 0.3906, 0.5992, 0.6226], ["O", 0.1363, 0.1284, 0.897], ["O", 0.3713, 0.0602, 0.7258], ["O", 0.9026, 0.1698, 0.9243], ["O", 0.45, 0.4632, 0.814], ["O", 0.0036, 0.9555, 0.7146], ["O", 0.6532, 0.5908, 0.4841], ["Be", 0.457, 0.7184, 0.6285], ["Be", 0.8468, 0.1722, 0.7323], ["O", 0.6064, 0.639, 0.752], ["O", 0.2241, 0.5425, 0.5698], ["Be", 0.633, 0.7948, 0.5639], ["O", 0.3544, 0.2745, 0.7132], ["O", 0.6822, 0.3185, 0.6107], ["Be", 0.8881, 0.9846, 0.6945], ["Be", 0.6841, 0.9932, 0.7224], ["O", 0.9067, 0.3493, 0.9813], ["Be", 0.9334, 0.8904, 0.9353], ["O", 0.2785, 0.3251, 0.7904], ["O", 0.8253, 0.6572, 0.8107], ["Be", 0.8088, 0.8496, 0.5456], ["Be", 0.7749, 0.4992, 0.9055], ["O", 0.8837, 0.814, 0.5843], ["O", 0.9052, 0.1916, 0.775], ["O", 0.1956, 0.4627, 0.6476], ["Be", 0.6039, 0.6241, 0.9391], ["Be", 0.911, 0.2555, 0.661], ["Be", 0.9246, 0.8772, 0.6231], ["O", 0.7009, 0.4836, 0.8592], ["Be", 0.9012, 0.3064, 0.9323], ["O", 0.6174, 0.9434, 0.9294], ["O", 0.7266, 0.165, 0.549], ["Be", 0.5548, 0.0462, 0.6443], ["O", 0.0031, 0.5048, 0.8219], ["O", 0.997, 0.3718, 0.5897], ["O", 0.8109, 0.4077, 0.7738], ["Ti", 0.7039, 0.304, 0.8729], ["O", 0.0306, 0.0069, 0.8013], ["O", 0.2875, 0.1644, 0.524], ["O", 0.4979, 0.9845, 0.6029], ["O", 0.671, 0.094, 0.6211], ["O", 0.3418, 0.7568, 0.5365], ["Ti", 0.1206, 0.3442, 0.6223], ["Be", 0.7531, 0.2155, 0.596], ["Be", 0.203, 0.424, 0.7729], ["Be", 0.1772, 0.1857, 0.9397], ["O", 0.8174, 0.9624, 0.9369], ["O", 0.3124, 0.7427, 0.7142], ["O", 0.3497, 0.8107, 0.6256], ["O", 0.4397, 0.5606, 0.5287], ["O", 0.4346, 0.3855, 0.6031], ["Be", 0.3227, 0.5013, 0.5406], ["O", 0.4105, 0.3831, 0.979], ["Be", 0.2683, 0.7747, 0.6652], ["O", 0.7538, 0.5189, 0.5626], ["Be", 0.4788, 0.5076, 0.6173], ["Be", 0.3283, 0.2838, 0.905], ["O", 0.8615, 0.1851, 0.6243], ["O", 0.5461, 0.3666, 0.6811], ["Be", 0.5922, 0.1505, 0.7892], ["Ti", 0.9118, 0.4789, 0.561], ["O", 0.0694, 0.2308, 0.8306], ["O", 0.7977, 0.0565, 0.7178], ["O", 0.3315, 0.9457, 0.4854], ["O", 0.3609, 0.6001, 0.8626], ["Be", 0.4007, 0.1662, 0.6938], ["Ti", 0.4662, 0.8944, 0.9306], ["Be", 0.8041, 0.3936, 0.7226], ["Ti", 0.3571, 0.273, 0.5665], ["O", 0.5696, 0.0701, 0.5028], ["Be", 0.1698, 0.9727, 0.8132], ["O", 0.8479, 0.0339, 0.8549], ["O", 0.2356, 0.0892, 0.8064], ["O", 0.2195, 0.5338, 0.7997], ["Be", 0.7264, 0.8785, 0.9178], ["O", 0.9649, 0.8345, 0.8557], ["Be", 0.497, 0.004, 0.7316], ["O", 0.4711, 0.8744, 0.7478], ["O", 0.7021, 0.1987, 0.8115], ["O", 0.1265, 0.626, 0.4998], ["O", 0.5739, 0.9769, 0.6881], ["O", 0.1279, 0.1955, 0.7441], ["Be", 0.4401, 0.6813, 0.551], ["Be", 0.0979, 0.7985, 0.8647], ["O", 0.1691, 0.7581, 0.9073], ["Be", 0.1823, 0.1749, 0.8498], ["O", 0.8431, 0.278, 0.7031], ["O", 0.4837, 0.1555, 0.6582], ["Be", 0.8894, 0.6875, 0.596], ["O", 0.9846, 0.6101, 0.5732], ["O", 0.3694, 0.67, 0.7832], ["O", 0.0319, 0.9724, 0.9302], ["O", 0.7337, 0.5862, 0.9435], ["O", 0.6929, 0.1387, 0.8899], ["Be", 0.6392, 0.4589, 0.6704], ["O", 0.7271, 0.7301, 0.5363], ["O", 0.1743, 0.9186, 0.8603], ["O", 0.1259, 0.7066, 0.8252], ["O", 0.5512, 0.3291, 0.8659]]}, "definitions": "The barrier for holes is the channel's valence edge less the insulator's, and that for electrons is the insulator's conduction edge less the channel's. By our own rule, the glass's valence edge passes over one filled level for every 20 anions, which in oxides usually puts it 0.2 to 0.7 eV under the highest, and with nitrogen can put it further. Its conduction edge passes over up to as many empty levels that are spread over fewer than ten atoms.", "run_times": ["r²SCAN and HSE06 on the channel's crystal in our DFT code (8 atoms): 279 s on 16 vCPUs (AMD EPYC).", "melt, quench and vibrations of the glass with PET-MAD, 6 runs (132 atoms): 2,782 to 10,249 s each on 4 vCPUs (AMD EPYC).", "r²SCAN relaxation of the glass in our DFT code, 6 runs (132 atoms): 163 to 365 s each on 16 vCPUs (AMD EPYC, Intel Xeon).", "levels of the glass in our DFT code, once with HSE06 and twice with dielectric-dependent PBE0, 6 runs (132 atoms): 193 to 381 s each on 16 vCPUs (AMD EPYC).", "melt and quench of the insulator on the channel with PET-MAD, 10 runs (287 atoms): 1,102 to 2,551 s each on 16 vCPUs (AMD EPYC, Intel Xeon).", "r²SCAN relaxation of the stack in our DFT code, 10 runs (287 atoms): 243 to 424 s each on 16 vCPUs (AMD EPYC, Intel Xeon)."]}